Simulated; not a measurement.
{"formula": "Ni2B", "space_group": "I4/mcm", "property": "relaxed structure and ground state", "method": {"name": "r²SCAN+D3", "program": "dft", "in_general": "The crystal is relaxed with density functional theory in a plane-wave PAW code, using r²SCAN+D3, with spin. That is r²SCAN, a meta-GGA functional, with the D3(BJ) correction for dispersion forces. DFT starts from a learned potential's guess (PET-MAD or PET-OMat) where that lies near the starting structure, and from the starting structure too where the guess goes far. A few collinear magnetic orders are tried wherever a moment survives, and the relaxation keeps the starting symmetry unless such an order lowers it. All this is at 0 K, for perfectly ordered crystals, without zero-point energy, spin–orbit coupling or a Hubbard U. D3 adds an attraction between pairs of atoms, whose strength goes by their elements and their numbers of neighbours. It is used with Becke–Johnson damping and without its three-body term. D4 has one, but its pair terms differ too, since they depend on charges and have other fitted numbers. In the binding between layers, chains or molecules, that difference outweighed the triples in about half of 38 crystals that we compared. For some elements the pairs' strength can change abruptly with the number of neighbours, which put steps of up to 75 meV per atom in the energies of their measured crystals as we scaled the cells. Such steps turned up with Cr, Mn, Fe, Co, Ni, Ge, Mo, Tc, Ru, Pd, In, Sn, W, Re, Tl and Pb, though seldom with some of them."}, "notes": ["The dispersion term of r²SCAN+D3 can change abruptly with an atom's number of neighbours. As we scaled measured crystals' cells, this put steps of up to 15 meV per atom in the energies of some with Ni. We didn't check this crystal or its elements' references for such a step. One could make its cell and energy wrong."], "values": {"volume_Å3_per_atom": 8.41, "density_g_per_cm3": 8.44, "formation_energy_eV_per_atom": -0.305, "band_gap_eV": 0.0, "magnetic_order": "none"}, "structure": {"cell": {"a": 4.907, "c": 4.191}, "sites": [["Ni", "8h", 0.1686, 0.6686, 0], ["B", "4a", 0, 0, 0.25]], "relaxed_in": "r²SCAN+D3", "starting_structure": "a measured one from the Crystallography Open Database", "before_relaxation": {"space_group": "I4/mcm", "cell": {"a": 4.991, "c": 4.247}, "sites": [["Ni", "8h", 0.1677, 0.6677, 0], ["B", "4a", 0, 0, 0.25]]}}, "measured": ["Measured at an unlisted temperature: a = 4.991 Å and c = 4.247 Å (Havinga et al., Journal of the Less Common Metals, 1972; COD 1511265). The relaxed volume is 4.6% smaller. In the measured cell, the relaxed fractional coordinates put every atom within 0.01 Å of its measured place."], "notes_on_the_results": {"notes": ["Relaxed Ni₂B: space group I4/mcm, 6 atoms in the primitive cell, 8.41 Å³ per atom, 8.44 g/cm³", "Neighbours: Ni has 4 B at 2.10 Å and 11 Ni at 2.34 to 2.67 Å. B has 2 B at 2.10 Å and 8 Ni at 2.10 Å.", "Formation energy: −0.305 eV per atom, from ferromagnetic fcc Ni (space group Fm-3m) and α-rhombohedral B (space group R-3m).", "Magnetism: no moments. No lower state came from starting with parallel or opposed spins.", "Band gap (r²SCAN+D3): none, so it is a metal. The density of states at the Fermi level, averaged over about 0.1 eV, is 0.56 per eV per atom."]}, "run_times": {"this_calculation": ["r²SCAN+D3 single point, 12 runs: from 6 s (6 atoms, 9×9×9 k-mesh, light settings) to 22 s (12 atoms, 360 k-points, spin-polarised, light settings) on 4 vCPUs (AMD EPYC), summing to 2.4 min.", "r²SCAN+D3 relaxation (6 atoms, 9×9×9 k-mesh, 8 steps): 10 s on 4 vCPUs (AMD EPYC).", "r²SCAN+D3 single point with band energies (6 atoms, 864 k-points, bands at 349 k-points): 11 s on 4 vCPUs (AMD EPYC).", "s-dftd3, D3 dispersion energies at several volumes (6 atoms): 1 s on 4 vCPUs (AMD EPYC).", "Together these used 11 vCPU-minutes."]}}